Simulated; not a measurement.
{"formula": "RbIn(SeO4)2", "space_group": "R-3", "property": "refractive index and optical absorption", "method": {"name": "r²SCAN by independent particles, moved to HSE06's gap, without excitons, local fields, phonons or spin–orbit coupling", "program": "dft", "known_error": "In our tests on 54 crystals with direct gaps over 1.2 eV, it missed the refractive index measured below the gap by 3% on average, while Abbe numbers were about a quarter too high, and absorption near the edge was often only half the measured."}, "notes": ["The remaining notes are on the crystal's structure and ground state.", "The gap in r²SCAN is typically 20 to 30% too narrow, by our tests."], "values": {"refractive_index_at_long_wavelengths": 1.68, "electronic_permittivity": 2.83, "refractive_index_at_589_nm": 1.7, "refractive_index_at_589_nm_by_polarisation": {"across c": 1.7, "along c": 1.71}, "birefringence_at_long_wavelengths": 0.006, "birefringence_at_589_nm": 0.007, "abbe_number": 48, "onset_of_direct_absorption_at_1_per_μm_eV": 5.64, "onset_above_band_gap_eV": 0.66, "onset_of_direct_absorption_at_10_per_μm_eV": 6.24, "direct_absorption_at_589_nm_per_μm": 0, "efficiency_of_an_ideal_solar_cell_0.5_μm_thick_by_direct_absorption_percent": 0.0}, "structure": {"cell": {"a": 5.094, "c": 25.659}, "sites": [["Rb", "3a", 0, 0, 0], ["In", "3b", 0, 0, 0.5], ["Se", "6c", 0, 0, 0.2382], ["O", "6c", 0, 0, 0.3012], ["O", "18f", 0.012, 0.3127, 0.2167]], "relaxed_in": "r²SCAN", "starting_structure": "a calculated one, made by putting other elements into a structure from the Materials Project or the Crystallography Open Database and relaxing it with the learned potential PET-OMat"}, "ground_state": {"method": "r²SCAN", "program": "dft", "energy_above_hull_meV_per_atom": 0, "magnetic_order": "none"}, "notes_on_the_results": {"notes": ["Every transition is moved up by 1.25 eV, which makes the least direct gap 5.14 eV, as in HSE06. The band gap in HSE06 is 4.99 eV, and without phonons nothing is absorbed between the two.", "The transition across r²SCAN's least direct gap, at Γ, is weak: its Kane energy 2|p|²/m is 0.03 eV, as a mean over polarisations (0.04 across c and 0.00 along c). That is summed over the 2 transitions within about 0.03 eV of the lowest. The first transition at that point whose mean Kane energy is 1 eV or more lies 0.80 eV higher.", "Direct absorption that is under 1 per μm, but can still matter in a thick piece, begins at the least direct gap of 5.14 eV.", "Some polarisation reaches 1 per μm at 5.62 eV, and at 5.91 eV all of them do, a spread of 0.29 eV. By axis, it is first reached at 5.62 eV across c and 5.86 eV along c. In between, the strongest absorption falls back to 1.0 per μm, at 5.86 eV.", "Up to 12 eV, the mean ε₂, smoothed by 0.1 eV, has peaks of 2.4 at 8.2 eV, 3.4 at 10.4 eV and 3.4 at 11.8 eV.", "The onsets share the error of HSE06's gap. In our tests on crystals other than halides to which it gave 4 to 6 eV, HSE06 missed 14 measured band gaps by 0.4 eV on average, nearly always too narrow, and 28 edges of absorption by as much, either way."]}, "run_times": {"this_property": ["HSE06 single point (12 atoms, 32 k-points): 9 s on 16 vCPUs (Intel Xeon).", "r²SCAN single point with independent-particle optics (12 atoms, 108 k-points, 91 bands, k·p interpolation between the k-points): 50 s on 4 vCPUs (Intel Xeon).", "r²SCAN single point with independent-particle optics (12 atoms, 108 k-points, 1 k-point for the optics, 23 empty bands): 14 s on 4 vCPUs (Intel Xeon).", "Together these used 6.7 vCPU-minutes."]}}